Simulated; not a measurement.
{"formula": "C15H12ClNO5", "space_group": "P-1", "property": "orbital make-up of the electronic states", "method": {"name": "r²SCAN+rVV10, with Löwdin's projections of the states", "program": "our DFT code", "known_error": "In our tests on 61 crystals, our DFT code and VASP agreed within 0.05 eV on a centre and 1 point on a share nine times in ten, but another choice of orbitals often changes a share by 10 to 60% of itself, and typically moves a centre by 0.1 eV, or by 0.3 for an early metal's d and 0.7 for a metal's p."}, "notes": ["Our DFT code projects the states on free atoms' orbitals, made orthogonal by Löwdin's method, and our own script averages over energy, so counts and shares are approximate.", "A shell's centre is the mean energy of the middle 80% of its filled states, over all its element's atoms, and its marks are the means around their 10% and 90% points. Its count includes its share of the bonds, so a formally empty shell has one too.", "What a shell has below the lowest energy that is counted, as in the 2s bands of N, O and F, is left out, so its count can be short.", "Energies are from the valence-band top, and states are counted down to −12 eV. A shell may have gaps between its marks, so its centre is a mean and needn't be a level. Weight in a distant band can pull a mark far out, and the centre too.", "The shares of the highest filled and the lowest empty state are means over any states that are degenerate with them. Those within 0.3 eV can differ, since a flatter band nearby can outweigh that state.", "The rest of the states lies in shells that aren't named, such as most elements' outer s, or in no orbital, as between the atoms.", "The remaining notes are on the crystal's structure and ground state.", "In a crystal of molecules, the gap in r²SCAN+rVV10 was typically 35 to 45% narrower than by G₀W₀ in our tests."], "structure": {"cell": {"a": 5.744, "b": 10.329, "c": 11.813, "alpha": 83.31, "beta": 78.29, "gamma": 81.42}, "sites": [["C", "2i", 0.0184, 0.3629, 0.2506], ["C", "2i", 0.0323, 0.5742, 0.3429], ["C", "2i", 0.0531, 0.9977, 0.1818], ["C", "2i", 0.0639, 0.2239, 0.8992], ["C", "2i", 0.0609, 0.7697, 0.4312], ["C", "2i", 0.1524, 0.4706, 0.2663], ["C", "2i", 0.1595, 0.8194, 0.0551], ["C", "2i", 0.1676, 0.0465, 0.7782], ["C", "2i", 0.1782, 0.2276, 0.5132], ["C", "2i", 0.1649, 0.6713, 0.3597], ["C", "2i", 0.2078, 0.422, 0.6017], ["C", "2i", 0.212, 0.9306, 0.0974], ["C", "2i", 0.2293, 0.1554, 0.8172], ["C", "2i", 0.3118, 0.3231, 0.5299], ["C", "2i", 0.3472, 0.7613, 0.9604], ["H", "2i", 0.0423, 0.6901, 0.6657], ["H", "2i", 0.0998, 0.0813, 0.2152], ["H", "2i", 0.1415, 0.5971, 0.7848], ["H", "2i", 0.1347, 0.2957, 0.1927], ["H", "2i", 0.1648, 0.8444, 0.4438], ["H", "2i", 0.2613, 0.1509, 0.4572], ["H", "2i", 0.3139, 0.4953, 0.6152], ["H", "2i", 0.3502, 0.6669, 0.3155], ["H", "2i", 0.3838, 0.9645, 0.0636], ["H", "2i", 0.4028, 0.1871, 0.7833], ["H", "2i", 0.498, 0.3191, 0.4869], ["H", "2i", 0.4795, 0.604, 0.8866], ["O", "2i", 0.2823, 0.8861, 0.6502], ["O", "2i", 0.3514, 0.6348, 0.9536], ["O", "2i", 0.3628, 0.4748, 0.2176], ["O", "2i", 0.4592, 0.9852, 0.3393], ["O", "2i", 0.4848, 0.8295, 0.8967], ["N", "2i", 0.3431, 0.9773, 0.6901], ["Cl", "2i", 0.1528, 0.3607, 0.9403]], "relaxed_in": "r²SCAN+rVV10", "starting_structure": "a measured one from the Crystallography Open Database"}, "values": {"filled_shells": {"C 2p": {"electrons_per_atom": 2.7, "centre_eV": -4.21, "lower_mark_eV": -8.7, "upper_mark_eV": -0.5}, "H 1s": {"electrons_per_atom": 0.7, "centre_eV": -4.98, "lower_mark_eV": -9.2, "upper_mark_eV": -2.4}, "O 2p": {"electrons_per_atom": 4.5, "centre_eV": -3.2, "lower_mark_eV": -7.8, "upper_mark_eV": -0.4}, "N 2p": {"electrons_per_atom": 1.8, "centre_eV": -7.51, "lower_mark_eV": -8.1, "upper_mark_eV": -6.1}, "Cl 3p": {"electrons_per_atom": 5.0, "centre_eV": -2.5, "lower_mark_eV": -5.9, "upper_mark_eV": -0.5}}, "shares_within_0.3_eV_of_the_valence_band_top_percent": {"C 2p": 56, "O 2p": 36, "Cl 3p": 6, "H 1s": 1, "the rest": 2}, "shares_within_0.3_eV_of_the_conduction_band_bottom_percent": {"O 2p": 41, "C 2p": 34, "N 2p": 22, "the rest": 3}, "shares_of_the_highest_filled_state_percent": {"C 2p": 83, "Cl 3p": 11, "O 2p": 6, "the rest": 1}, "shares_of_the_lowest_empty_state_percent": {"O 2p": 42, "C 2p": 33, "N 2p": 22, "the rest": 3}}, "ground_state": {"method": "r²SCAN+rVV10", "program": "our DFT code", "energy_above_hull_meV_per_atom": 336, "magnetic_order": "none"}, "run_times": {"this_property": ["Our DFT code, r²SCAN+rVV10 single point with density of states (68 atoms, 45 k-points, 300-point k-mesh for the density of states): 4.1 min on 16 vCPUs (Intel Xeon)."]}}